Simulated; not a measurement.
{"formula": "RuP3O9", "space_group": "C2/c", "property": "altermagnetism and spin splitting", "method": {"name": "r²SCAN", "program": "dft", "known_error": "Its classing of a given order agreed with a second analysis for all 137 antiferromagnets in our tests, so it is as sure as the calculated order and structure."}, "notes": ["In the calculated order, spins are opposed in all of the Ru–Ru pairs at 5.34 Å and in none at 5.72 Å. The real crystal's pattern can be another.", "The remaining notes are on the crystal's structure and ground state.", "A real form can lie above another if it is made at high pressure or temperature. DFT can also misrank two forms, as r²SCAN puts rutile above anatase, and hcp Co above bcc.", "r²SCAN can choose the wrong magnetic order, or give one to a crystal that really has none."], "caution": "The crystal's structure or ground state is in some doubt; see the notes after the results.", "structure": {"cell": {"a": 13.214, "b": 6.513, "c": 9.399, "beta": 126.77}, "sites": [["Ru", "4c", 0.25, 0.25, 0], ["P", "4e", 0, 0.4512, 0.25], ["P", "8f", 0.1141, 0.0947, 0.1809], ["O", "4a", 0, 0, 0], ["O", "8f", 0.0574, 0.3095, 0.1791], ["O", "8f", 0.0999, 0.4304, 0.9105], ["O", "8f", 0.1358, 0.0244, 0.8333], ["O", "8f", 0.2259, 0.1272, 0.1816]], "relaxed_in": "r²SCAN", "starting_structure": "a calculated one from the Materials Project"}, "values": {"is_altermagnet": false, "largest_spin_moment_within_a_sphere_μB": 0.62, "best_other_order_less_best_altermagnet_meV_per_magnetic_atom": -1.3}, "ground_state": {"method": "r²SCAN", "program": "dft", "energy_above_hull_meV_per_atom": 16, "magnetic_order": "antiferromagnetic"}, "notes_on_the_results": {"notes": ["It isn't an altermagnet, since a translation takes one spin's atoms to the other's, which makes the two spins' bands the same at every k-point. Of the orders that were searched, the best altermagnet lies 1.3 meV per Ru higher. That compares the best order of each sort on the structure and k-points of the search's rougher runs, and so leaves out what each gains by relaxing.", "The remaining notes are on the crystal's structure and ground state.", "The crystal lies 16 meV per atom above another structure of this formula, one from the Materials Project in space group P-1.", "Without a U, the gap in r²SCAN of a compound with moments on an open d shell can be several times too narrow.", "The ground state leaves out spin–orbit coupling, which is strong on Ru, and can change or remove the moments, and with them the order and any gap."]}}